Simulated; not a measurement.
{"formula": "GaN", "space_group": "P6_3mc", "property": "point defect", "of": {"defect": "In on Ga's site"}, "method": {"name": "HSE06 supercell at one k-point, with the atoms relaxed from where r²SCAN left them after a search in PBEsol, and corrected for its size, with r²SCAN's changes of energy in a larger supercell of 140 atoms", "program": "VASP 6.6.1, with our DFT code for the band gap and the permittivities, and pydefect 0.10.1 for the correction", "known_error": "This sort of defect wasn't checked systematically, but donors' levels deeper than 0.1 eV were 0.3 eV from measured ones on average, and anion vacancies' 0.5 eV; those tests had no larger supercell and no relaxation in the hybrid. This method failed a later check on impurities of many sorts, though it would have passed without the cases in Ge. It missed 11 of 52 measured levels, and we allowed at most a fifth. With each missed one put at a band edge, it was off by 17% of the gap on average, and a guess of mid-gap by 24%. That leaves out 54 more, which it hadn't settled or hadn't been run for. Of the 33 in hosts other than Ge it missed 2, and was off by 9%, against that guess's 24%."}, "notes": ["Charges from +2 to −2 were calculated, in a supercell of 72 atoms whose images lie 9.5 Å apart. There, at one mean-value k-point, away from Γ, VASP relaxed 17 defect structures with PBEsol, and then, with r²SCAN, the best at each charge that the defect held. A relaxation stops, often at its first step in the second functional, once it is predicted to gain under 4 meV more in the first or 8 meV in the second, and that gain is counted. One that runs out of steps may have up to 50 meV left. The size correction (after Kumagai and Oba) uses a static permittivity of 9.6 to 10.6 by axis.", "An electron that might trap itself beside it wasn't sought. Only the nearest neighbours are listed, so longer bonds may be left out.", "The remaining notes are on the crystal's structure and ground state.", "The gap in r²SCAN is typically 20 to 30% too narrow, by our tests."], "caution": "Some of these results are doubtful; see the notes after them.", "structure": {"cell": {"a": 3.183, "c": 5.183}, "sites": [["Ga", "2b", "1/3", "2/3", 0], ["N", "2b", "1/3", "2/3", 0.3768]], "relaxed_in": "r²SCAN", "starting_structure": "a calculated one from the Materials Project"}, "values": {"host_band_gap_eV": 3.2, "stable_charges": [0], "transition_levels": []}, "ground_state": {"method": "r²SCAN", "program": "our DFT code", "energy_above_hull_meV_per_atom": 0, "magnetic_order": "none"}, "notes_on_the_results": {"notes": ["VASP then relaxed the perfect cell and two of the defect's structures in HSE06, on the same lattice. The perfect cell's atoms hardly moved. The valence-band top is the perfect cell's highest level, moved by r²SCAN's step from its k-point to the true top, and the gap of 3.2 eV is HSE06's by our DFT code.", "With r²SCAN, VASP also relaxed the states that are stable or nearly so in a larger supercell, of 140 atoms whose images lie 12.2 Å apart, and corrected them likewise. That changed their energies by −0.06 eV at 0. HSE06 wasn't run in that cell, and its energies at those charges are given the same changes.", "The defect is neutral at every Fermi level, with no level found in the gap. No positive state was found to be stable in the gap. No negative state was found to be stable in the gap.", "Counting from the valence-band top, the study from r²SCAN's energies, in the same gap, has no level in the gap.", "At a charge of 0, it has 4 N at 2.10 Å, where Ga had 4 N at 1.95 Å.", "The defect's own relaxation in HSE06 gained 0.02 eV at +2 and 0.00 eV at 0.", "HSE06 often makes so wide a gap too narrow, by a few tenths of an eV or, in the widest, by over 2 eV, so levels may lie further from one edge or both than is given, and one just inside the true gap may be missed."]}, "run_times": {"this_property": ["Our DFT code, r²SCAN single point (4 atoms, 245 k-points): 5 s on 4 vCPUs (AMD EPYC).", "Our DFT code, HSE06 single point (4 atoms, 245 k-points): 9 s on 16 vCPUs (AMD EPYC).", "Our DFT code, r²SCAN single point with band energies (4 atoms, 486 k-points, bands at 4 k-points): 3 s on 4 vCPUs (AMD EPYC).", "Our DFT code, r²SCAN DFPT Γ-point phonons, permittivity and Born charges with their ground state (4 atoms, 486 k-points, 486-point k-mesh for the density and further k-points of its own for the field's response): 17 s on 4 vCPUs (AMD EPYC).", "pydefect, finite-size charge corrections, 18 runs: 2 s each on 4 vCPUs (Intel Xeon), summing to 36 s.", "Its runs, timed or not, include those on the perfect crystal, and the semilocal search for the defect's structures."]}}